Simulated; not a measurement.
{"formula": "Y4InS2", "space_group": "Cmcm", "property": "surface energy and work function", "of": {"face": "(0 0 1)", "terminations": ["YIn, with Y at 1.81 Å beneath it as cut", "Y, with S at 0.78 Å, Y at 1.56 Å and S at 2.35 Å beneath it as cut"]}, "method": {"name": "r²SCAN+rVV10 on a slab", "program": "dft", "known_error": "In our r²SCAN tests, work functions were 0.2 eV too low on average and up to 0.7 (37 faces of 16 crystals), and five elements' mean surface energies within 21% of measurement; compounds' are untested."}, "notes": ["The slab was started in the crystal's magnetic order, and no other was tried at the face.", "The surface stress is rough: in our test on one face of a metal, it went from 0.8 to 1.9 N/m with the mesh and the thickness.", "The cut breaks 11.6 Y–In (3.15 to 3.66 Å), 11.6 Y–Y (3.62 to 3.68 Å) and 3.9 Y–S (2.71 Å) bonds per nm², for the two new faces together.", "The slab's two sides differ, so its energy and stress are their means, and any pair of numbers is in the order of the terminations.", "The slab is bare and stoichiometric. A learned potential (PET-OMat) chose its cut and starting positions, from which r²SCAN+rVV10 relaxed it, with its middle held. A reconstruction may have been missed, and no other thickness was tried."], "structure": {"cell": {"a": 3.939, "b": 13.114, "c": 13.488}, "sites": [["Y", "4a", 0, 0, 0], ["Y", "4c", 0, 0.4269, 0.25], ["Y", "8f", 0, 0.2663, 0.6158], ["In", "4c", 0, 0.1076, 0.25], ["S", "8f", 0, 0.3661, 0.0582]], "relaxed_in": "r²SCAN+rVV10", "starting_structure": "a calculated one from the Alexandria database", "slab": {"atoms": 14, "thickness_A": 13.5, "surface_cell": {"a": 3.94, "b": 6.85, "gamma": 73.3}}}, "values": {"mean_surface_energy_J_per_m2": 1.3, "work_function_eV": [3.48, 2.94], "mean_tensile_surface_stress_averaged_over_directions_N_per_m": 1.1, "outer_atoms_move_out_from_slab_middle_A": [{"Y": 0.0, "In": -0.14}, {"Y": -0.13}]}, "ground_state": {"method": "r²SCAN+rVV10", "program": "dft", "energy_above_hull_meV_per_atom": 6, "magnetic_order": "none"}, "notes_on_the_results": {"notes": ["Another cut of this face gives 1.33 J/m²."]}, "run_times": {"this_property": ["The learned potential PET-OMat, first guess at the structure, which DFT may not use (14 atoms): 8 s on 4 vCPUs (AMD EPYC).", "The learned potential PET-OMat, screening and relaxations of candidate slabs, 3 runs (at most 96 atoms): from 35 s (1 face) to 3.9 min (14 faces) on 16 vCPUs, summing to 5.1 min.", "r²SCAN+rVV10 relaxation in a fixed cell, 4 runs (spin-polarised, cell with vacuum): from 2.9 min (14 atoms, 60 k-points, 5 steps) to 11 min (56 atoms, 15 k-points, 8 steps) on 16 vCPUs, summing to 22 min.", "r²SCAN+rVV10 single point, 8 runs (spin-polarised): from 76 s (14 atoms, 112 k-points, cell with vacuum) to 13 min (14 atoms, 825 k-points) on 16 vCPUs, summing to 36 min.", "Together these used 17 vCPU-hours.", "These runs were for 4 cuts of its faces together."]}}